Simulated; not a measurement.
{"formula": "Hg2Te2Cl", "space_group": "P-1", "property": "relaxed structure and formation energy", "method": {"name": "r²SCAN+rVV10", "program": "dft"}, "notes": ["A learned potential took the relaxation's first steps, and DFT finished it. No distortion of lower symmetry was looked for, except any that an order of spins or orbitals brings, so the crystal may be unstable against one.", "The values with spin–orbit coupling rest on a further run, with no atom moved. All the others leave it out.", "The hull is built from a list of measured and predicted phases of these elements, in the same method. Most of those were relaxed by a learned potential and then loosely by DFT, which in a few left the potential's cell as it was.", "A label such as Hg1 counts that element's sites, in the structure's order.", "Our list of phases has no other structure of this formula, so none was compared.", "Without spin–orbit coupling, a narrow gap in r²SCAN+rVV10 of a compound of Sb, Te, Hg or Tl can be too wide as well as too narrow."], "caution": "Some of these results are doubtful; see the notes after them.", "values": {"formation_energy_eV_per_atom": -0.356, "energy_above_hull_meV_per_atom": 62, "cohesive_energy_eV_per_atom": 1.92, "band_gap_eV": 1.15, "gap_is_direct": false, "least_direct_gap_eV": 1.37, "density_g_per_cm3": 7.15, "volume_Å3_per_atom": 32.12, "magnetic_order": "none", "formation_energy_with_spin_orbit_eV_per_atom": -0.359, "band_gap_with_spin_orbit_eV": 1.13, "least_direct_gap_with_spin_orbit_eV": 1.34, "dimensions_of_bonding": 3, "is_polar": false, "nearest_neighbours_Å": {"Hg–Te": 2.69, "Hg–Cl": 2.82}, "neighbours": {"Hg1": "3 Te (1 at 2.76, 1 at 2.77 and 1 at 2.92 Å) and 1 Cl at 2.90 Å [HgTe₃Cl, with angles of 88 to 147°]", "Hg2": "2 Te at 2.69 and 2.73 Å and 2 Cl at 2.82 and 2.88 Å [HgTe₂Cl₂, with angles of 77 to 143°]", "Te1": "3 Hg (1 at 2.69, 1 at 2.76 and 1 at 2.92 Å)", "Te2": "2 Hg at 2.73 and 2.77 Å and 1 Te at 2.78 Å", "Cl": "3 Hg (1 at 2.82, 1 at 2.88 and 1 at 2.90 Å)"}, "shortest_distances_of_other_pairs_Å": {"Hg–Hg": 3.67}, "lowest_mixture_of_other_formulas": [{"formula": "Hg3Te2Cl2", "space_group": "I2_13", "share_of_atoms": 0.7, "formation_energy_eV_per_atom": -0.55, "structure_is_from": "the Materials Project"}, {"formula": "HgTe", "space_group": "F-43m", "share_of_atoms": 0.2, "formation_energy_eV_per_atom": -0.161, "structure_is_from": "the Materials Project"}, {"formula": "Te", "share_of_atoms": 0.1}], "energy_above_that_mixture_meV_per_atom": 62}, "structure": {"cell": {"a": 6.766, "b": 6.708, "c": 8.391, "alpha": 96.34, "beta": 100.36, "gamma": 118.35}, "sites": [["Hg", "2i", 0.1662, 0.2852, 0.1459], ["Hg", "2i", 0.0969, 0.3148, 0.6765], ["Te", "2i", 0.1973, 0.8646, 0.1336], ["Te", "2i", 0.5137, 0.6539, 0.3981], ["Cl", "2i", 0.155, 0.7637, 0.6532]], "relaxed_in": "r²SCAN+rVV10", "before_relaxation": {"source": "a calculated one from the Alexandria database", "space_group": "P-1", "cell": {"a": 6.629, "b": 7.288, "c": 8.702, "alpha": 95.76, "beta": 102.67, "gamma": 113.05}, "sites": [["Hg", "2i", 0.1445, 0.2563, 0.1561], ["Hg", "2i", 0.1576, 0.248, 0.6895], ["Te", "2i", 0.1692, 0.8583, 0.1508], ["Te", "2i", 0.4335, 0.6121, 0.3857], ["Cl", "2i", 0.1352, 0.8246, 0.6269]]}}, "notes_on_the_results": {"notes": ["The crystal's relaxation moved far from the starting structure.", "Through its 3 Te and 1 Cl, Hg1 shares an edge with 1 Hg, and corners with 5 Hg (Hg–Te/Cl–Hg 92 to 105°). Through its 2 Te and 2 Cl, Hg2 shares an edge with 1 Hg, and corners with 5 Hg (Hg–Te/Cl–Hg 92 to 105°).", "The crystal's strongest bonds, judged by their lengths, formed layers before its relaxation, and now form a three-dimensional network. A bond that joins them, Hg–Cl, has shortened from 4.35 to 2.88 Å.", "The formation energy is relative to solid Hg, trigonal Te and Cl₂ molecules.", "No moments survive from a start with parallel spins.", "The band gap is indirect, from the zone-boundary point k = (0, 0.5, 0) to a point near k = (0.08, −0.23, 0.11). The least direct gap lies at a point near k = (−0.12, 0.47, 0.11). Here k is in the reciprocal axes of the conventional cell."], "on_the_method": {"known_error": "On compounds with a large volume per atom in our tests, it missed measured formation enthalpies by 0.06 eV per atom and volumes by 1.7% on average. Its competing phases and elements may have used any of our builds. Put on one zero, their energies agreed within 0.13 meV per atom in nine of ten, but about one magnetic run in fifty ended in another state."}}, "run_times": {"relaxation_and_ground_state": ["The learned potential PET-MAD, first guess at the structure, which DFT may not use (10 atoms): 12 s on 4 vCPUs (Intel Xeon).", "r²SCAN+rVV10 single point (10 atoms, 36 k-points, spin-polarised): 13 s on 16 vCPUs (Intel Xeon).", "r²SCAN+rVV10 single point (10 atoms, 18 k-points): 13 s on 4 vCPUs (Intel Xeon).", "r²SCAN+rVV10 relaxation, 3 runs (10 atoms): from 16 s (144 k-points, 2 steps) to 28 s (32 k-points, 8 steps) on 16 vCPUs (Intel Xeon), summing to 67 s.", "r²SCAN+rVV10 single point with band energies, 3 runs (10 atoms, 32 k-points): from 10 s (bands at 81 k-points) to 24 s (bands at 60 k-points) on 16 vCPUs (Intel Xeon), summing to 55 s.", "r²SCAN+rVV10 single point with band energies, 2 runs (10 atoms, 32 k-points, bands at 15 k-points): 17 to 18 s each on 4 vCPUs (Intel Xeon).", "r²SCAN+rVV10+SOC single point with band energies (10 atoms, 18 k-points, bands at 15 k-points): 20 s on 16 vCPUs (Intel Xeon).", "Together these used 45 vCPU-minutes."]}}